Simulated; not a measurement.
{"formula": "Cd4Be3Si3O12Te", "space_group": "P-43n", "property": "second-order optical susceptibility", "method": {"name": "r²SCAN perturbation theory to third order, for the electrons at low frequency with the ions held", "program": "The DFT code, with our own scripts for the figures over directions", "known_error": "In our tests on 17 crystals with gaps over 1.5 eV in r²SCAN, a main entry was typically 15% from the one measured with infrared light and at worst 3 times it, in NaNO₂, and small entries were far rougher."}, "notes": ["The response has local fields but no excitons, and keeps r²SCAN's own gap, which is about 3.5 eV on its k-mesh, though a mesh can miss the band edges.", "d is half of χ⁽²⁾, in Voigt's notation with x, y and z along a, b and c. Symmetry, and Kleinman's at low frequency, gives the entries that aren't listed, and all change sign in the inverted crystal.", "A powder's d is Kurtz and Perry's root mean square over orientations, which ignores phase matching. The largest d is a size, without its sign.", "Miller's ratio is the powder's d over the cube of the mean linear susceptibility.", "A direction in square brackets is a lattice vector's.", "The values leave out spin–orbit coupling.", "The remaining notes are on the crystal's structure and ground state.", "The gap in r²SCAN is typically 20 to 30% too narrow, by our tests.", "With spin–orbit coupling a gap in r²SCAN is usually too narrow, so it needn't be nearer the real one than the gap without."], "caution": "The crystal's structure or ground state is in some doubt; see the notes after the results.", "structure": {"cell": {"a": 8.591}, "sites": [["Cd", "8e", 0.1857, 0.1857, 0.1857], ["Be", "6c", 0.25, 0.5, 0], ["Si", "6d", 0.25, 0, 0.5], ["O", "24i", 0.0626, 0.3538, 0.6464], ["Te", "2a", 0, 0, 0]], "relaxed_in": "r²SCAN", "starting_structure": "a calculated one from the Materials Project"}, "values": {"powder_d_pm_per_V": 0.54, "largest_d_with_pump_and_harmonic_polarised_alike_pm_per_V": 0.73, "light_polarised_for_that_d": "along [111]", "d_pm_per_V": {"d14": -0.63}, "refractive_index": 1.845, "miller_ratio_pm_per_V": 0.039}, "ground_state": {"method": "r²SCAN", "program": "dft", "energy_above_hull_meV_per_atom": 0, "magnetic_order": "none"}, "notes_on_the_results": {"notes": ["The remaining notes are on the crystal's structure and ground state.", "The ground state's band edges weren't searched for again with spin–orbit coupling, so its gap with that may be too wide."]}, "run_times": {"this_property": ["r²SCAN DFPT Raman tensors and χ⁽²⁾ with their ground state (46 atoms, 2×2×2 k-mesh, 3×3×3 k-mesh for the density and further k-points of its own for the field's response): 6.5 min on 16 vCPUs (Intel Xeon)."]}}